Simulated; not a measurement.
{"property": "core-level binding energies and their shifts (XPS)", "surface": "bare Ir(111)", "species": "What this step leaves on the surface.", "step": "Dissociative adsorption, on bare Ir(111): Cu(acac)₂ dissociates at its bond to acac", "equation": "Cu(acac)₂ → Cu(acac)* + acac*", "notation": "A star marks what is bound to the surface. acac is acetylacetonato.", "molecules": ["Cu(acac)₂, bis(acetylacetonato)copper"], "structure_from": "r²SCAN+rVV10 in our DFT code relaxed it, after a search with a learned potential. Nothing here shows that the step occurs, and the product may have lower forms.", "series": ["Core levels after a step on several surfaces: Cu(acac)₂ dissociates at its bond to acac, changing the surface"], "slab": "The slab was cut from the bulk crystal, with 4 atomic layers. The lowest 2 are held at the bulk's places. Here its cell has 64 Ir, Cu, 10 C, 4 O and 14 H in all, on 1.02 nm², which makes 0.98 of the added species per nm².", "definition": "A binding energy is the energy that takes one electron out of that atom's core shell, with the other electrons relaxed and the nuclei held, as in the main line of an X-ray photoelectron spectrum (XPS). It counts from the Fermi level. For a shift from a gas, the clean face's work function is added. A shift is this line less the other, so that a positive one is a higher binding energy. Its initial-state part is the change in the depth of the shell's Kohn–Sham level without a hole, and its final-state part is the rest, which is negative where the hole is better screened. Satellites, multiplets and vibrations are left out.", "method": "Plane-wave PAW DFT in VASP 6.6.1, in r²SCAN, RPBE and PBEsol, all on that one structure, with a cutoff of 450 eV, real-space projectors, Gaussian smearing of 0.15 eV, a shifted 3×3 mesh, and the Coulomb kernel cut off across the vacuum. The PAW files are Ir, Cu, C, O and H. Each energy is the difference of two self-consistent total energies, with and without the hole (ΔSCF). The hole is spherical and has no spin, and the rest of the core is frozen. The runs have no spin. The electron goes to the Fermi level. Our own classical correction, for a charge and its mirror image with the calculated dipole, takes out the repulsion of the hole's periodic images. Charges are Bader's, from critic2, and count the hole's own. They're only a rough guide to a shift, since a hole makes its atom's basin swell, and the border between two atoms of one element moves easily. So a species' gain of Bader electrons overstates what the hole draws from the slab, most of all where its atom is bonded to the surface. A bond here is a distance within about 0.4 Å of the sum of two covalent radii.", "scale": "The calculation gives only differences, so each functional is made to match one measured line of each element, which no shift depends on: Cu 2p3/2 at 932.7 eV from the Fermi level in copper (as given by the X-Ray Data Booklet); O 1s at 539.9 eV in H2O gas (as given by Ozaki et al., 2016); C 1s at 290.84 eV in CH4 gas (as given by Wang and Chong, 2025); Ir 4f7/2 at 60.8 eV from the Fermi level in iridium (as given by the X-Ray Data Booklet).", "known_errors": "Our lab check was on faces of metals, clean and with atoms or small molecules. r²SCAN missed 19 measured shifts of the substrate's own top atoms by 0.07 eV on average, or 20% of their mean size (RPBE by 0.06 eV and PBEsol by 0.06 eV), and by 0.1 at most, and had the right sign in 15 of the 15 of 0.2 eV or more. It missed 34 binding energies by 0.20 eV on average, or 0.05% (RPBE by 0.26 eV and PBEsol by 0.27 eV), and by 0.7 at most. In a change of those from one species or surface to another it missed by 0.29 eV, or 23% of the changes' mean size. That met our own marks. It had no case like this one, with such a species on this sort of substrate, so these values' errors may be larger. A transition metal's own line in a compound is less sure: r²SCAN missed 6 measured shifts of Ti, Cr, Fe and Co between gases by 0.45 eV on average, or 18% (HSE06 by 0.30 eV). The scale of Cu is set in a metallic crystal, and carries over to other materials less well. On such scales r²SCAN's binding energies of gases were off from measurements by -0.1 to +0.1 eV for Sn, -1.2 to -0.3 eV for Ti, -1.1 to -0.3 eV for Cr, +0.3 to +0.4 eV for Fe and +0.2 to +0.9 eV for Co (at most 0.3%), and no other element was tested. A distance between such a line and another element's has that error too, and shifts between like compounds should be surer. On the molecules by which we chose the PAW files, r²SCAN's shifts differed on average from those of all-electron PySCF, whose whole core relaxes, by 0.09 eV for Cu (16%; 3 molecules; 0.10 eV in the final-state part alone), 0.03 eV for O (2%; 8 molecules; 0.05 eV in the final-state part alone) and 0.05 eV for C (1%; 10 molecules; 0.03 eV in the final-state part alone). No all-electron calculation has tested the frozen core of Ir. In tests on Al, Cu or Ru, a line moved by 0.02 eV on average and 0.07 at most with the holes twice as far apart, at the same coverage (6 holes, in PBEsol); by 0.01 eV on average and 0.02 at most with a finer k-mesh (6 holes, in PBEsol); by 0.04 eV on average and 0.14 at most with a cutoff of 600 eV and exact projectors (6 holes, in r²SCAN). At the top of a tall species the holes' distance moved one by 0.11 eV. No thicker slab of a metal was tested. No shift of a surface species from a free molecule was checked against measurements, and such a one also has the error of the face's vacuum level. The lines are for this coverage, and include the field of the species in the other cells. In three PBEsol tests outside metals, a quarter of the coverage moved a line by 0.14 to 0.37 eV, or 14 to 27% of the species' change to the vacuum level. A line also depends on its structure: bonds 0.02 Å shorter moved one molecule's Hf 4f by 0.22 eV.", "not_calculated": "The lines of 1 further sort of atom in or beside the species.", "substrate": {"about": "Its own lines are of a hole in a supercell of 64 atoms of the bulk crystal, at the slab's calculated lattice. The scales' crystals have lattices of their own, so even a pure metal's line can differ a little from the one that sets its scale.", "binding_energy_eV": {"Ir 4f7/2": {"r²SCAN": 60.81, "RPBE": 60.81, "PBEsol": 60.81}}, "clean_face's_work_function_eV": {"r²SCAN": 5.56, "RPBE": 5.35, "PBEsol": 5.64}, "work_function_with_the_species_in_r²SCAN_eV": 3.82}, "lines": [{"line": "Cu 2p3/2", "atom": "Cu1", "which_is": "Cu in C5H7CuO2, bonded to 2 O, and to 3 Ir of the surface", "atoms_like_it_with_itself": 1, "bond_lengths_ang": {"O": [1.91, 1.92], "surface Ir": [2.49, 2.51, 2.66]}, "height_over_the_clean_face's_outermost_heavy_atom_ang": 2.0, "binding_energy_eV": {"r²SCAN": 931.64, "RPBE": 931.72, "PBEsol": 931.76}, "shifts": [{"from": "free Cu(hfac)(vtms)'s Cu bonded to 2 O and 2 C", "eV": {"r²SCAN": -2.48, "RPBE": -2.48, "PBEsol": -2.31}, "initial-state_part_in_r²SCAN_eV": 0.92, "final-state_part_in_r²SCAN_eV": -3.4}], "in_r²SCAN": {"bader_charge_without_and_with_the_hole_e": [0.7, 1.09], "species'_gain_of_bader_electrons_with_the_hole": 0.71, "correction_for_the_hole's_images_already_included_eV": 0.0}}, {"line": "O 1s", "atom": "O2", "which_is": "O in C5H7O2, bonded to C, and to Ir of the surface", "atoms_like_it_with_itself": 1, "bond_lengths_ang": {"C": [1.26], "surface Ir": [2.16]}, "height_over_the_clean_face's_outermost_heavy_atom_ang": 2.2, "binding_energy_eV": {"r²SCAN": 531.03, "RPBE": 530.98, "PBEsol": 531.1}, "shifts": [{"from": "free H2O's O bonded to 2 H", "eV": {"r²SCAN": -3.3, "RPBE": -3.57, "PBEsol": -3.15}, "initial-state_part_in_r²SCAN_eV": 1.84, "final-state_part_in_r²SCAN_eV": -5.14}], "in_r²SCAN": {"bader_charge_without_and_with_the_hole_e": [-1.15, -0.73], "species'_gain_of_bader_electrons_with_the_hole": 0.74, "correction_for_the_hole's_images_already_included_eV": 0.0}}, {"line": "O 1s", "atom": "O3", "which_is": "O in C5H7O2, bonded to C, and to Ir of the surface", "atoms_like_it_with_itself": 1, "bond_lengths_ang": {"C": [1.25], "surface Ir": [2.14]}, "height_over_the_clean_face's_outermost_heavy_atom_ang": 2.2, "binding_energy_eV": {"r²SCAN": 531.3, "RPBE": 531.24, "PBEsol": 531.36}, "shifts": [{"from": "free H2O's O bonded to 2 H", "eV": {"r²SCAN": -3.04, "RPBE": -3.31, "PBEsol": -2.89}, "initial-state_part_in_r²SCAN_eV": 2.23, "final-state_part_in_r²SCAN_eV": -5.27}], "in_r²SCAN": {"bader_charge_without_and_with_the_hole_e": [-1.12, -0.73], "species'_gain_of_bader_electrons_with_the_hole": 0.75, "correction_for_the_hole's_images_already_included_eV": 0.0}}, {"line": "C 1s", "atom": "C4", "which_is": "C in C5H7O2, bonded to H and 2 C, and to Ir of the surface", "atoms_like_it_with_itself": 1, "bond_lengths_ang": {"H": [1.09], "C": [1.47, 1.47], "surface Ir": [2.17]}, "height_over_the_clean_face's_outermost_heavy_atom_ang": 2.3, "binding_energy_eV": {"r²SCAN": 284.2, "RPBE": 284.2, "PBEsol": 284.28}, "shifts": [{"from": "free CH4's C bonded to 4 H", "eV": {"r²SCAN": -1.08, "RPBE": -1.29, "PBEsol": -0.92}, "initial-state_part_in_r²SCAN_eV": 2.8, "final-state_part_in_r²SCAN_eV": -3.88}], "in_r²SCAN": {"bader_charge_without_and_with_the_hole_e": [-0.09, -1.1], "species'_gain_of_bader_electrons_with_the_hole": 0.78, "correction_for_the_hole's_images_already_included_eV": -0.01}}, {"line": "O 1s", "atom": "O5", "which_is": "O in C5H7CuO2, bonded to C and Cu", "atoms_like_it_with_itself": 2, "bond_lengths_ang": {"C": [1.27], "Cu": [1.91]}, "height_over_the_clean_face's_outermost_heavy_atom_ang": 3.3, "binding_energy_eV": {"r²SCAN": 530.98, "RPBE": 530.96, "PBEsol": 531.06}, "shifts": [{"from": "free H2O's O bonded to 2 H", "eV": {"r²SCAN": -3.35, "RPBE": -3.59, "PBEsol": -3.2}, "initial-state_part_in_r²SCAN_eV": 1.15, "final-state_part_in_r²SCAN_eV": -4.5}], "in_r²SCAN": {"bader_charge_without_and_with_the_hole_e": [-1.17, -0.73], "species'_gain_of_bader_electrons_with_the_hole": 0.73, "correction_for_the_hole's_images_already_included_eV": -0.06}}, {"line": "C 1s", "atom": "C6", "which_is": "C in C5H7O2, bonded to O and 2 C", "atoms_like_it_with_itself": 2, "bond_lengths_ang": {"O": [1.25], "C": [1.47, 1.49]}, "height_over_the_clean_face's_outermost_heavy_atom_ang": 2.6, "binding_energy_eV": {"r²SCAN": 285.61, "RPBE": 285.45, "PBEsol": 285.61}, "shifts": [{"from": "free CH4's C bonded to 4 H", "eV": {"r²SCAN": 0.33, "RPBE": -0.04, "PBEsol": 0.42}, "initial-state_part_in_r²SCAN_eV": 5.22, "final-state_part_in_r²SCAN_eV": -4.89}], "in_r²SCAN": {"bader_charge_without_and_with_the_hole_e": [0.85, -0.28], "species'_gain_of_bader_electrons_with_the_hole": 0.96, "range_of_the_like_atoms'_initial-state_shifts_from_this_one_eV": [0.0, 0.05], "correction_for_the_hole's_images_already_included_eV": 0.0}}, {"line": "C 1s", "atom": "C7", "which_is": "C in C5H7O2, bonded to 3 H and C", "atoms_like_it_with_itself": 2, "bond_lengths_ang": {"H": [1.09, 1.09, 1.1], "C": [1.5]}, "height_over_the_clean_face's_outermost_heavy_atom_ang": 3.3, "binding_energy_eV": {"r²SCAN": 284.82, "RPBE": 284.8, "PBEsol": 284.73}, "shifts": [{"from": "free CH4's C bonded to 4 H", "eV": {"r²SCAN": -0.46, "RPBE": -0.69, "PBEsol": -0.46}, "initial-state_part_in_r²SCAN_eV": 2.37, "final-state_part_in_r²SCAN_eV": -2.83}], "in_r²SCAN": {"bader_charge_without_and_with_the_hole_e": [-0.05, -1.14], "species'_gain_of_bader_electrons_with_the_hole": 0.61, "correction_for_the_hole's_images_already_included_eV": -0.05}}, {"line": "C 1s", "atom": "C8", "which_is": "C in C5H7CuO2, bonded to H and 2 C", "atoms_like_it_with_itself": 1, "bond_lengths_ang": {"H": [1.08], "C": [1.4, 1.4]}, "height_over_the_clean_face's_outermost_heavy_atom_ang": 5.0, "doubt": "With a hole in every cell the work function is under 2 eV, so the species probably draws too many electrons. In one such test, putting the holes twice as far apart cut those by 30%, and the line by 0.11 eV. The hole draws much of an electron from the slab, although it lies over 4 Å above the surface. That state may be weak in a spectrum, whose main line would then lie higher.", "binding_energy_eV": {"r²SCAN": 283.95, "RPBE": 283.92, "PBEsol": 283.97}, "shifts": [{"from": "free CH4's C bonded to 4 H", "eV": {"r²SCAN": -1.32, "RPBE": -1.57, "PBEsol": -1.22}, "initial-state_part_in_r²SCAN_eV": 1.58, "final-state_part_in_r²SCAN_eV": -2.9}], "in_r²SCAN": {"bader_charge_without_and_with_the_hole_e": [0.11, -1.27], "species'_gain_of_bader_electrons_with_the_hole": 0.71, "correction_for_the_hole's_images_already_included_eV": -0.15}}, {"line": "C 1s", "atom": "C9", "which_is": "C in C5H7CuO2, bonded to O and 2 C", "atoms_like_it_with_itself": 2, "bond_lengths_ang": {"O": [1.27], "C": [1.4, 1.5]}, "height_over_the_clean_face's_outermost_heavy_atom_ang": 4.4, "doubt": "The hole draws much of an electron from the slab, although it lies over 4 Å above the surface. That state may be weak in a spectrum, whose main line would then lie higher.", "binding_energy_eV": {"r²SCAN": 286.05, "RPBE": 285.89, "PBEsol": 286.01}, "shifts": [{"from": "free CH4's C bonded to 4 H", "eV": {"r²SCAN": 0.77, "RPBE": 0.4, "PBEsol": 0.81}, "initial-state_part_in_r²SCAN_eV": 4.21, "final-state_part_in_r²SCAN_eV": -3.44}], "in_r²SCAN": {"bader_charge_without_and_with_the_hole_e": [0.7, -0.39], "species'_gain_of_bader_electrons_with_the_hole": 0.87, "correction_for_the_hole's_images_already_included_eV": -0.03}}, {"line": "Ir 4f7/2", "atom": "Ir10", "which_is": "surface Ir bonded to 9 Ir, and to Cu of the species", "atoms_like_it_with_itself": 3, "bond_lengths_ang": {"Ir": "2.66 to 2.72", "species Cu": [2.66]}, "height_over_the_clean_face's_outermost_heavy_atom_ang": 0.0, "binding_energy_eV": {"r²SCAN": 60.36, "RPBE": 60.37, "PBEsol": 60.38}, "shifts": [{"from": "the substrate's own line", "eV": {"r²SCAN": -0.45, "RPBE": -0.44, "PBEsol": -0.43}, "initial-state_part_in_r²SCAN_eV": -0.43, "final-state_part_in_r²SCAN_eV": -0.02}], "in_r²SCAN": {"bader_charge_without_and_with_the_hole_e": [-0.1, -0.26], "correction_for_the_hole's_images_already_included_eV": 0.0}}, {"line": "Ir 4f7/2", "atom": "Ir11", "which_is": "surface Ir bonded to 9 Ir, and to C of the species", "atoms_like_it_with_itself": 1, "bond_lengths_ang": {"Ir": "2.70 to 2.76", "species C": [2.17]}, "height_over_the_clean_face's_outermost_heavy_atom_ang": 0.1, "binding_energy_eV": {"r²SCAN": 60.56, "RPBE": 60.56, "PBEsol": 60.57}, "shifts": [{"from": "the substrate's own line", "eV": {"r²SCAN": -0.24, "RPBE": -0.25, "PBEsol": -0.24}, "initial-state_part_in_r²SCAN_eV": -0.35, "final-state_part_in_r²SCAN_eV": 0.11}], "in_r²SCAN": {"bader_charge_without_and_with_the_hole_e": [0.04, -0.12], "correction_for_the_hole's_images_already_included_eV": 0.0}}, {"line": "Ir 4f7/2", "atom": "Ir12", "which_is": "surface Ir bonded to 9 Ir, and to O of the species", "atoms_like_it_with_itself": 2, "bond_lengths_ang": {"Ir": "2.68 to 2.76", "species O": [2.14]}, "height_over_the_clean_face's_outermost_heavy_atom_ang": 0.0, "binding_energy_eV": {"r²SCAN": 60.65, "RPBE": 60.64, "PBEsol": 60.66}, "shifts": [{"from": "the substrate's own line", "eV": {"r²SCAN": -0.15, "RPBE": -0.17, "PBEsol": -0.15}, "initial-state_part_in_r²SCAN_eV": -0.18, "final-state_part_in_r²SCAN_eV": 0.03}], "in_r²SCAN": {"bader_charge_without_and_with_the_hole_e": [0.17, 0.0], "correction_for_the_hole's_images_already_included_eV": 0.0}}], "agreement_of_the_functionals": {"shifts_whose_sign_they_agree_on": 11, "shifts_whose_sign_they_disagree_on": 0, "other_shifts_within_0.1_eV_of_zero_in_one_or_more": 1, "their_mean_span": "0.27 eV, or 19% of the shifts' mean size"}, "clean_face's_top_atoms'_binding_energies_in_r²SCAN_eV": ["Ir bonded to 9 Ir, 0.0 Å deep: 60.34", "Ir bonded to 12 Ir, 2.2 Å deep: 60.96"], "structure": {"about": "In Å, with z along the outward normal. The atoms with lines are numbered, and the rest of the species and the slab's nearest atoms follow.", "cell_ang": [[10.844, 0.0, 0.0], [-5.422, 9.391, 0.0], [0.0, 0.0, 23.0]], "atoms": ["Cu1 0.00 0.00 0.00", "O2 -0.03 -3.20 0.16", "O3 2.91 -3.20 0.14", "C4 1.45 -5.10 0.23", "O5 1.40 0.40 1.24", "C6 2.64 -4.33 0.60", "C7 -0.87 -5.12 1.29", "C8 -0.08 1.09 2.98", "C9 1.18 0.89 2.39", "Ir10 0.03 1.74 -2.01", "Ir11 1.39 -5.34 -1.93", "Ir12 2.76 -2.94 -1.97", "C 0.18 -4.41 0.48", "C 3.55 -4.92 1.63", "H -1.85 -4.70 1.09", "H -0.86 -6.19 1.07", "H -0.62 -4.98 2.35", "H 1.45 -6.09 0.69", "H 3.92 -5.88 1.25", "H 3.01 -5.12 2.56", "H 4.40 -4.26 1.82", "C -2.58 1.00 3.14", "C -1.30 0.77 2.38", "O -1.46 0.30 1.21", "C 2.42 1.30 3.14", "H -3.26 1.60 2.53", "H -3.07 0.03 3.29", "H -2.42 1.48 4.10", "H -0.10 1.51 3.97", "H 2.22 1.51 4.19", "H 2.82 2.20 2.67", "H 3.18 0.52 3.05", "Ir 0.01 -2.95 -1.98", "Ir -1.34 -0.61 -2.01", "Ir 1.39 -0.59 -2.01", "Ir -1.29 4.05 -2.04", "Ir 4.08 -2.19 -4.18", "Ir 1.39 -2.19 -4.15", "Ir 1.38 2.51 -4.21", "Ir 0.03 0.16 -4.20", "Ir -1.33 2.51 -4.21", "Ir 2.74 -7.67 -2.03", "Ir 4.10 -0.60 -2.03", "Ir 1.39 4.08 -2.03", "Ir 2.73 -4.53 -4.17", "Ir 2.75 1.73 -2.03", "Ir 5.47 -2.97 -2.04", "Ir 0.02 -7.68 -2.03", "Ir 1.39 -6.87 -4.18", "Ir 0.04 -4.53 -4.17", "Ir -1.36 -5.34 -2.04", "Ir 8.14 -2.96 -2.03"]}, "run_times": ["the ground state of a slab in VASP, in PBEsol and then RPBE and then r²SCAN (93 atoms): 3,394 s on 16 vCPUs (Intel Xeon).", "a core hole of a slab in VASP, in PBEsol and then RPBE and then r²SCAN, 12 runs (93 atoms): 2,353 to 5,750 s each on 16 vCPUs (AMD EPYC, Intel Xeon)."]}